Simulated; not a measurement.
{"material": "PtS₂ on Mo₀.₇₅W₀.₂₅Se₂", "family": "stacked monolayers of transition-metal dichalcogenides", "design": {"first": "Mo0.75W0.25Se2", "second": "PtS2"}, "what": "The band offsets of one monolayer on another. The barrier for an electron is the second sheet's conduction edge less the first's, and for a hole the first's valence edge less the second's. Where a sheet's two faces are of different elements, the one named last faces the other sheet. A polar sheet's free structure may be given either way up. No sheet's stability was tested. Structures are Cartesian, in Å.", "method": "Each free sheet is relaxed in r²SCAN+rVV10 within its structure type, after a rough relaxation in PBEsol. Its band edges against the vacuum are HSE06's, with r²SCAN's shift by spin–orbit coupling. A slightly strained common cell, relaxed in r²SCAN+rVV10, adds the dipole that joining makes. It stands for a twisted or incommensurate stack, on which the spacing and binding depend. The sheets' mixing of states and screening of each other are left out, as are excitons, and an alloy is one ordered cell. All is in VASP, without spin polarisation.", "check_against_measurements": {"summary": "Five measured barriers for electrons, all between dichalcogenides of Mo, W or Pt, were missed by 0.07 eV on average, and the difference between two that share a sheet by 0.13 eV, against 0.29 for predicting no change. Three are differences of excitons' energies that neglect their binding, so are probably too small (Baranowski 2017, Catanzaro 2023, Zhao 2024), one is converted from a valence offset (Li 2021, with Goryca 2019's gaps), and the only one from tunnelling spectra was missed by 0.26 eV (Zhang 2025). No polar sheet, no sheet of Zr, Hf or Pd, and no gap or binding energy was checked.", "properties": {"barrier for electrons": {"bar": "missed, with only five measured junctions and four independent changes, where it asks for six of each (their error in a change was 0.13 eV, against 0.29 for predicting none)", "least_change_taken_as_resolved": "0.3 eV"}}, "failed": {"barrier for holes": "an error in a change of 1.12 eV, against a bar of 0.35 and 1.07 for predicting no change, mostly through three doubtful measurements among nine"}}, "first": {"name": "Mo0.75W0.25Se2", "formula": "Mo3WSe8", "structure_type": "trigonal prisms, with the metals ordered in a 2×2 cell", "edges_against_the_facing_vacuum_eV": {"r2SCAN": {"valence": -5.492, "conduction": -3.923}, "HSE06": {"valence": -5.688, "conduction": -3.773}, "HSE06_with_spin_orbit_shift": {"valence": -5.556, "conduction": -3.78}}, "edges_in_this_cell's_zone": ["K", "K"], "gap_eV": 1.776, "least_direct_gap_eV": 1.776, "vacuum_rise_from_far_to_facing_side_eV": -0.0, "before_relaxing": {"symbols": ["Se", "Mo", "Se", "Se", "Mo", "Se", "Se", "Mo", "Se", "Se", "W", "Se"], "cell": [[6.7072, 0.0, 0.0], [-3.3536, 5.808606, 0.0], [0.0, 0.0, 17.349461]], "positions": [[-0.0, 1.936202, 7.0], [0.0, 0.0, 8.674731], [-0.0, 1.936202, 10.349461], [-1.6768, 4.840505, 7.0], [-1.6768, 2.904303, 8.674731], [-1.6768, 4.840505, 10.349461], [3.3536, 1.936202, 7.0], [3.3536, 0.0, 8.674731], [3.3536, 1.936202, 10.349461], [1.6768, 4.840505, 7.0], [1.6768, 2.904303, 8.674731], [1.6768, 4.840505, 10.349461]]}, "relaxed": {"symbols": ["Se", "Mo", "Se", "Se", "Mo", "Se", "Se", "Mo", "Se", "Se", "W", "Se"], "cell": [[6.615529, 0.0, 0.0], [-3.307764, 5.729216, 0.0], [0.0, 0.0, 17.323961]], "positions": [[0.001049, 1.910344, 7.00189], [-3.303195, 5.726578, 8.661981], [0.001049, 1.910344, 10.322072], [-1.653882, 4.774347, 7.0], [-1.653882, 2.869885, 8.661981], [-1.653882, 4.774347, 10.323961], [3.306716, 1.910344, 7.00189], [-0.00457, 5.726578, 8.661981], [3.306716, 1.910344, 10.322072], [1.653882, 4.773136, 7.00189], [1.653882, 2.864608, 8.661981], [1.653882, 4.773136, 10.322072]]}}, "second": {"name": "PtS2", "formula": "PtS2", "structure_type": "octahedra, like CdI₂", "edges_against_the_facing_vacuum_eV": {"r2SCAN": {"valence": -6.638, "conduction": -4.574}, "HSE06": {"valence": -7.033, "conduction": -4.344}, "HSE06_with_spin_orbit_shift": {"valence": -6.944, "conduction": -4.323}}, "edges_in_this_cell's_zone": ["0.49 Å⁻¹ from Γ", "0.46 Å⁻¹ from Γ"], "gap_eV": 2.621, "least_direct_gap_eV": 2.742, "vacuum_rise_from_far_to_facing_side_eV": -0.0, "before_relaxing": {"symbols": ["S", "Pt", "S"], "cell": [[3.4463, 0.0, 0.0], [-1.72315, 2.984583, 0.0], [0.0, 0.0, 16.719636]], "positions": [[-0.0, 1.989722, 7.0], [0.0, 0.0, 8.359818], [1.72315, 0.994861, 9.719636]]}, "relaxed": {"symbols": ["S", "Pt", "S"], "cell": [[3.526141, 0.0, 0.0], [-1.76307, 3.053728, 0.0], [0.0, 0.0, 16.491463]], "positions": [[-0.0, 2.035818, 7.0], [-0.0, 0.0, 8.245732], [1.76307, 1.017909, 9.491463]]}}, "alignment": "type II, with electrons in PtS₂ and holes in Mo₀.₇₅W₀.₂₅Se₂, 1.34 eV apart", "barriers_from_first_into_second_eV": {"electron": -0.438, "hole": 1.282}, "stack": {"principal_strains": [[-0.0194, -0.0194], [0.0206, 0.0205]], "spacing_A": 3.428, "rigid_binding_meV_per_A2": 16.23, "rise_of_second_sheet_by_the_dipole_eV": 0.105, "before_relaxing": {"symbols": ["Se", "Mo", "Se", "Se", "Mo", "Se", "Se", "Mo", "Se", "Se", "W", "Se", "Se", "Mo", "Se", "Se", "Mo", "Se", "Se", "Mo", "Se", "Se", "W", "Se", "Se", "Mo", "Se", "Se", "Mo", "Se", "Se", "Mo", "Se", "Se", "W", "Se", "Se", "Mo", "Se", "Se", "Mo", "Se", "Se", "Mo", "Se", "Se", "W", "Se", "S", "Pt", "S", "S", "Pt", "S", "S", "Pt", "S", "S", "Pt", "S", "S", "Pt", "S", "S", "Pt", "S", "S", "Pt", "S", "S", "Pt", "S", "S", "Pt", "S", "S", "Pt", "S", "S", "Pt", "S", "S", "Pt", "S", "S", "Pt", "S"], "cell": [[12.974949, 0.0, 0.0], [-6.487473, 11.236636, 0.0], [0.0, 0.0, 23.154424]], "positions": [[0.001029, 1.873366, 7.00189], [-3.239256, 5.615731, 8.661981], [0.001029, 1.873366, 10.322072], [-1.621868, 4.681932, 7.0], [-1.621868, 2.814334, 8.661981], [-1.621868, 4.681932, 10.323961], [3.242709, 1.873366, 7.00189], [-0.004481, 5.615731, 8.661981], [3.242709, 1.873366, 10.322072], [1.621869, 4.680744, 7.00189], [1.621869, 2.809159, 8.661981], [1.621869, 4.680744, 10.322072], [-3.242708, 7.491684, 7.00189], [-6.482993, 11.234049, 8.661981], [-3.242708, 7.491684, 10.322072], [-4.865605, 10.30025, 7.0], [-4.865605, 8.432652, 8.661981], [-4.865605, 10.30025, 10.323961], [-0.001027, 7.491684, 7.00189], [-3.248218, 11.234049, 8.661981], [-0.001027, 7.491684, 10.322072], [-1.621868, 10.299062, 7.00189], [-1.621868, 8.427477, 8.661981], [-1.621868, 10.299062, 10.322072], [6.488503, 1.873366, 7.00189], [3.248219, 5.615731, 8.661981], [6.488503, 1.873366, 10.322072], [4.865607, 4.681932, 7.0], [4.865606, 2.814334, 8.661981], [4.865607, 4.681932, 10.323961], [9.730184, 1.873366, 7.00189], [6.482993, 5.615731, 8.661981], [9.730184, 1.873366, 10.322072], [8.109343, 4.680744, 7.00189], [8.109343, 2.809159, 8.661981], [8.109343, 4.680744, 10.322072], [3.244767, 7.491684, 7.00189], [0.004482, 11.234049, 8.661981], [3.244767, 7.491684, 10.322072], [1.62187, 10.30025, 7.0], [1.62187, 8.432652, 8.661981], [1.62187, 10.30025, 10.323961], [6.486447, 7.491684, 7.00189], [3.239257, 11.234049, 8.661981], [6.486447, 7.491684, 10.322072], [4.865607, 10.299062, 7.00189], [4.865607, 8.427477, 8.661981], [4.865607, 10.299062, 10.322072], [7.296513, 5.932378, 16.154424], [7.795549, 7.949209, 14.908692], [5.799403, 7.372972, 13.662961], [8.294585, 2.474951, 16.154424], [8.793621, 4.491783, 14.908692], [6.797476, 3.915545, 13.662961], [2.805184, 10.254161, 16.154424], [9.791694, 1.034357, 14.908692], [7.795549, 0.458119, 13.662961], [3.803257, 6.796734, 16.154424], [4.302293, 8.813566, 14.908692], [2.306148, 8.237328, 13.662961], [4.80133, 3.339308, 16.154424], [5.300366, 5.35614, 14.908692], [3.30422, 4.779902, 13.662961], [-0.688071, 11.118517, 16.154424], [6.298438, 1.898713, 14.908692], [4.302293, 1.322476, 13.662961], [0.310002, 7.661091, 16.154424], [0.809038, 9.677923, 14.908692], [-1.187108, 9.101685, 13.662961], [1.308074, 4.203665, 16.154424], [1.80711, 6.220496, 14.908692], [-0.189035, 5.644259, 13.662961], [2.306147, 0.746238, 16.154424], [2.805183, 2.76307, 14.908692], [0.809038, 2.186832, 13.662961], [-3.183254, 8.525448, 16.154424], [-2.684218, 10.542279, 14.908692], [-4.680363, 9.966042, 13.662961], [-2.185181, 5.068021, 16.154424], [-1.686145, 7.084853, 14.908692], [9.292659, 6.508615, 13.662961], [11.787841, 1.610595, 16.154424], [-0.688073, 3.627426, 14.908692], [10.290731, 3.051189, 13.662961], [6.29844, 9.389804, 16.154424], [0.31, 0.17, 14.908692], [4.801331, 10.830398, 13.662961]]}, "relaxed": {"symbols": ["Se", "Mo", "Se", "Se", "Mo", "Se", "Se", "Mo", "Se", "Se", "W", "Se", "Se", "Mo", "Se", "Se", "Mo", "Se", "Se", "Mo", "Se", "Se", "W", "Se", "Se", "Mo", "Se", "Se", "Mo", "Se", "Se", "Mo", "Se", "Se", "W", "Se", "Se", "Mo", "Se", "Se", "Mo", "Se", "Se", "Mo", "Se", "Se", "W", "Se", "S", "Pt", "S", "S", "Pt", "S", "S", "Pt", "S", "S", "Pt", "S", "S", "Pt", "S", "S", "Pt", "S", "S", "Pt", "S", "S", "Pt", "S", "S", "Pt", "S", "S", "Pt", "S", "S", "Pt", "S", "S", "Pt", "S", "S", "Pt", "S"], "cell": [[12.974949, 0.0, 0.0], [-6.487473, 11.236636, 0.0], [0.0, 0.0, 23.218924]], "positions": [[-0.001433, 1.873964, 7.003632], [-3.238805, 5.617212, 8.690253], [-0.007244, 1.870225, 10.368121], [-1.621571, 4.68226, 7.004465], [-1.624626, 2.814102, 8.688908], [-1.622916, 4.682125, 10.379987], [3.244344, 1.87364, 7.005067], [-0.004584, 5.616425, 8.6917], [3.238956, 1.874784, 10.373004], [1.62108, 4.682905, 7.00633], [1.619903, 2.809727, 8.688881], [1.619118, 4.681633, 10.378119], [-3.242913, 7.491051, 7.004607], [-6.485025, 11.234565, 8.682282], [-3.242035, 7.497597, 10.37144], [-4.864707, 10.3007, 7.0], [-4.863825, 8.433247, 8.68366], [-4.867667, 10.304091, 10.362676], [0.000893, 7.49054, 7.006489], [-3.247507, 11.236874, 8.68615], [0.001535, 7.49156, 10.378967], [-1.621377, 10.301284, 7.005228], [-1.620031, 8.429211, 8.689558], [-1.624135, 10.305253, 10.37396], [6.48689, 1.872987, 7.006708], [3.248145, 5.614189, 8.690505], [6.486132, 1.873094, 10.378721], [4.865994, 4.681357, 7.004235], [4.865345, 2.814072, 8.691213], [4.868434, 4.682165, 10.37859], [9.730896, 1.87262, 7.00544], [6.48513, 5.615257, 8.688965], [9.730104, 1.867842, 10.374497], [8.109554, 4.682103, 7.006025], [8.109174, 2.808981, 8.691455], [8.112357, 4.684349, 10.37655], [3.242503, 7.490043, 7.004973], [0.004582, 11.234764, 8.691167], [3.247868, 7.487248, 10.373327], [1.621542, 10.299581, 7.003929], [1.622629, 8.430455, 8.69038], [1.623606, 10.295804, 10.377595], [6.488661, 7.489768, 7.00303], [3.238441, 11.232889, 8.687384], [6.494633, 7.492357, 10.365449], [4.864355, 10.300308, 7.002331], [4.866907, 8.424621, 8.684902], [4.86634, 10.295142, 10.362826], [7.296114, 5.930486, 16.218924], [7.794967, 7.947464, 15.009772], [5.794039, 7.371431, 13.806254], [8.293677, 2.475127, 16.217834], [8.792759, 4.491559, 15.008064], [6.794755, 3.914004, 13.797373], [2.803299, 10.255465, 16.218654], [9.790372, 1.035931, 15.008495], [7.793269, 0.460732, 13.798358], [3.803216, 6.796348, 16.216168], [4.300547, 8.813486, 15.009467], [2.301389, 8.242127, 13.799664], [4.802197, 3.339776, 16.217815], [5.299485, 5.355114, 15.00844], [3.303654, 4.780329, 13.797589], [-0.687698, 11.119633, 16.218505], [6.298565, 1.898655, 15.009902], [4.308478, 1.32136, 13.800476], [0.309805, 7.661253, 16.216246], [0.808929, 9.678136, 15.007593], [-1.186684, 9.096619, 13.799619], [1.308659, 4.203887, 16.21766], [1.806779, 6.220497, 15.005678], [-0.187564, 5.644685, 13.795888], [2.307861, 0.746857, 16.217626], [2.806611, 2.763242, 15.008145], [0.817151, 2.189113, 13.802964], [-3.182755, 8.524522, 16.217268], [-2.682228, 10.541663, 15.009502], [-4.678698, 9.961847, 13.810726], [-2.185385, 5.06679, 16.216342], [-1.685595, 7.084295, 15.007036], [-3.684135, 6.503322, 13.801332], [11.787588, 1.610906, 16.216525], [-0.687753, 3.628568, 15.006263], [10.291685, 3.053602, 13.79984], [6.297924, 9.389514, 16.216972], [0.310765, 0.170426, 15.010415], [4.800092, 10.83506, 13.808187]]}}, "run_times": ["r²SCAN+rVV10 relaxation of a free sheet in VASP, on 5×5 k-points (12 atoms): 1,054 s on 16 vCPUs (AMD EPYC).", "r²SCAN and HSE06 bands of a free sheet in VASP, on 6×6 k-points (12 atoms): 244 s on 60 vCPUs (AMD EPYC).", "r²SCAN bands of a free sheet with spin–orbit coupling in VASP, on 6×6 k-points (12 atoms): 216 s on 60 vCPUs (AMD EPYC).", "r²SCAN+rVV10 relaxation of a free sheet in VASP, on 9×9 k-points (3 atoms): 196 s on 16 vCPUs (Intel Xeon).", "r²SCAN and HSE06 bands of a free sheet in VASP, on 18×18 k-points (3 atoms): 285 s on 16 vCPUs (AMD EPYC).", "r²SCAN bands of a free sheet with spin–orbit coupling in VASP, on 36×36 k-points (3 atoms): 313 s on 16 vCPUs (AMD EPYC).", "r²SCAN+rVV10 search for the stack's spacing in VASP, on 2×2 k-points (87 atoms): 3,252 s on 60 vCPUs (AMD EPYC).", "r²SCAN+rVV10 relaxation of the stack in VASP, on 2×2 k-points (87 atoms): 2,023 s on 60 vCPUs (AMD EPYC).", "r²SCAN+rVV10 energy and dipole of the stack in VASP, on 2×2 k-points (87 atoms): 1,155 s on 60 vCPUs (AMD EPYC).", "r²SCAN+rVV10 energy and dipole of the stack's lower sheet in VASP, on 2×2 k-points (48 atoms): 584 s on 60 vCPUs (AMD EPYC).", "r²SCAN+rVV10 energy and dipole of the stack's upper sheet in VASP, on 2×2 k-points (39 atoms): 316 s on 60 vCPUs (Intel Xeon)."]}